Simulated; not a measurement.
{"formula": "NiRh4ZnAl2", "space_group": "P4/mmm", "property": "electric field gradients and quadrupole couplings", "method": {"name": "r²SCAN", "program": "our DFT code", "known_error": "In our tests on 74 crystals, none a known magnet or with a U, 83 quadrupole couplings lay typically 10% from the measured ones, but small ones can be far off, and in four salts with nearly degenerate d orbitals Fe's Mössbauer splittings were mostly 1.6 to 3 times too large."}, "notes": ["The gradients are for atoms at rest. Vzz is the tensor's principal value of largest size. A coupling is the size of eQVzz/h, for the isotope's tabulated quadrupole moment Q (Stone, IAEA, INDC(NDS)-0833, 2021). A site's number counts its element's sites in the structure's order.", "The gradient at Ni is less sure than the known error says. In our repeats of gradients over 0.3 × 10²¹ V/m² that passed our other checks, our DFT code's and VASP's sizes differed by over a quarter at 17 of 48 sites of Ni and 12 of 44 of Ir, against 4% of all others.", "The gradients are those of the magnetic state, whose order, uneven filling of the orbitals or slight distortion can give a site a gradient or an asymmetry that the structure's symmetry forbids. Where it makes a site's atoms differ, the largest is given. An NQR line leaves out the hyperfine field of that order, which would split it.", "The remaining notes are on the crystal's structure and ground state.", "r²SCAN can give a metal moments that are too large, or that the real one lacks, and can choose the wrong order."], "caution": "Some of these results are doubtful; see the notes after them.", "structure": {"cell": {"a": 4.194, "c": 5.934}, "sites": [["Ni", "1a", 0, 0, 0], ["Rh", "4i", 0, 0.5, 0.2465], ["Zn", "1d", 0.5, 0.5, 0.5], ["Al", "1b", 0, 0, 0.5], ["Al", "1c", 0.5, 0.5, 0]], "relaxed_in": "r²SCAN", "starting_structure": "a calculated one from the Open Quantum Materials Database"}, "values": {"sites": {"Ni": {"Vzz_1e21_V_per_m2": 1.22, "asymmetry": 0.0, "isotope": "61Ni", "quadrupole_coupling_size_MHz": 4.77, "highest_NQR_line_MHz": 2.38}, "Rh": {"Vzz_1e21_V_per_m2": 1.2, "asymmetry": 0.36}, "Zn": {"Vzz_1e21_V_per_m2": -0.05, "asymmetry": 0.0, "isotope": "67Zn", "quadrupole_coupling_size_MHz": 0.136, "highest_NQR_line_MHz": 0.041}, "Al1": {"Vzz_1e21_V_per_m2": -0.15, "asymmetry": 0.0, "Vzz_axis": "along c", "isotope": "27Al", "quadrupole_coupling_size_MHz": 0.534, "highest_NQR_line_MHz": 0.16}, "Al2": {"Vzz_1e21_V_per_m2": 0.19, "asymmetry": 0.0, "Vzz_axis": "along c", "isotope": "27Al", "quadrupole_coupling_size_MHz": 0.674, "highest_NQR_line_MHz": 0.202}}}, "ground_state": {"method": "r²SCAN", "program": "our DFT code", "energy_above_hull_meV_per_atom": 24, "magnetic_order": "ferromagnetic"}, "notes_on_the_results": {"notes": ["By Löwdin's projections, Al1's p orbital along the axis of Vzz holds 0.80 electrons, and the two across it 0.81 each on average; Al2's p orbital along the axis of Vzz holds 0.80 electrons, and the two across it 0.78 each on average. These counts move charge from anions to cations, so they compare only between sites with like neighbours, and to about 0.03 electron. In our tests an imbalance of under 0.2 electron followed the gradient poorly.", "At Ni, Rh and Zn, a coarser mesh of k-points may change the gradient by up to a quarter, or by 0.04 × 10²¹ V/m² where it is small."]}, "run_times": {"this_property": ["Our DFT code, r²SCAN single point with electric field gradients, 2 runs (8 atoms, spin-polarised): 49 s (1,694 k-points) and 64 s (3,872 k-points) on 16 vCPUs (AMD EPYC).", "Our DFT code, r²SCAN single point (8 atoms, 810 k-points, spin-polarised): 57 s on 4 vCPUs (AMD EPYC).", "Together these used 34 vCPU-minutes."]}}